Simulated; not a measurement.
{"formula": "Sr2CrUO6", "space_group": "P2_1/c", "property": "effective masses", "method": {"name": "r²SCAN+U without spin–orbit coupling or phonons, as the bare bands' conductivity masses, averaged over each edge's carriers at 300 K", "program": "The DFT code and BoltzTraP2 26.3.1"}, "notes": ["A carrier's mass is the harmonic mean over directions.", "The distance to the next band is the least at one k-point, among the states within 0.1 eV of the edge.", "The moments are held in their order, which a real crystal may have lost at 300 K. Another order, even of nearly the same energy, can halve or double a heavy mass.", "Values are capped at 50 mₑ. A heavier mass is only rough, and the interpolation's noise can make it far too light.", "These masses can depend strongly on the U, and with the same U two codes differed by a quarter in one of our tests. Real carriers in such a crystal may hop as small polarons, which are left out.", "In reality an actinide's 5f bands are much changed by spin–orbit coupling and by correlation, which are left out, so the figures for any edge that is made of them are only a rough guide.", "Coordinates of k are in the reciprocal axes of the conventional cell.", "The remaining notes are on the crystal's structure and ground state.", "The ground state's moments on uranium are the spins alone, without the orbital moments that spin–orbit coupling brings. The real moments on uranium, and their order, may be quite different, or they may vanish.", "In our tests on oxides, the gap in r²SCAN with a U missed measured ones by 0.5 eV on average, and was about as often too wide as too narrow.", "With spin–orbit coupling a gap in r²SCAN+U is usually too narrow, so it needn't be nearer the real one than the gap without.", "r²SCAN+U can choose the wrong magnetic order, or give one to a crystal that really has none."], "caution": "Some of these results are doubtful; see the notes after them.", "structure": {"cell": {"a": 5.769, "b": 5.766, "c": 9.954, "beta": 125.16}, "sites": [["Sr", "4e", 0.2427, 0.0251, 0.7485], ["Cr", "2a", 0, 0, 0], ["U", "2d", 0.5, 0, 0.5], ["O", "4e", 0.1767, 0.228, 0.4655], ["O", "4e", 0.235, 0.7125, 0.4645], ["O", "4e", 0.3079, 0.012, 0.2414]], "relaxed_in": "r²SCAN+U (U = 1 eV on Cr and 1 eV on uranium)", "starting_structure": "a calculated one from the Alexandria database"}, "values": {"electron_mass_mₑ": 2.1, "electron_masses_by_direction_mₑ": {"normal to the ab plane": 0.73, "along a": 37, "along b": 39}, "electron_density_of_states_mass_mₑ": 7.5, "effective_density_of_conduction_states_at_300_K_per_cm3": 5.2e+20, "conduction_bottom_at": "zone-boundary point k = (0, 0.5, 0.5)", "distance_to_the_next_conduction_band_of_its_spin_eV": 0.11, "hole_mass_mₑ": "over 50", "hole_masses_by_direction_mₑ": {"along b": "over 50", "at 18° from a": "over 50", "at 18° from the normal to the ab plane": "over 50"}, "hole_density_of_states_mass_mₑ": 33, "effective_density_of_valence_states_at_300_K_per_cm3": 4.7e+21, "valence_top_at": "zone-boundary point k = (0.5, 0.5, 0)", "distance_to_the_next_valence_band_of_its_spin_eV": 0.21}, "ground_state": {"method": "r²SCAN+U", "program": "dft", "energy_above_hull_meV_per_atom": 0, "magnetic_order": "antiferromagnetic", "kind_of_order_is_decided_in_this_method": false}, "notes_on_the_results": {"notes": ["Holes, whose edge lies at the zone-boundary point k = (0.5, 0.5, 0): 670 mₑ along b, 1100 at 18° from a and 1400 at 18° from the normal to the ab plane, with a harmonic mean of 970. Their density-of-states mass, with all bands and valleys, is 32.5 mₑ. At the edge's own wavevector, the next band of its spin lies 0.24 eV lower. Among the states within 0.1 eV of the edge, that vertical distance falls to about 0.21 eV.", "HSE06 puts the conduction bottom at zone-boundary point k = (0.5, 0, 0), so the electrons' masses may differ from these.", "The remaining notes are on the crystal's structure and ground state.", "Learned potentials relaxed some other structures of this formula and put them higher, and DFT didn't calculate them, so one may still be lower.", "The magnetic order is undecided, since the lowest states are too close to rank with confidence.", "The gap depends on the order: in r²SCAN+U and on the same k-points, another state, with a net moment of 1.0 μB per formula unit, has a gap that is 0.10 eV narrower."], "on_the_method": {"known_error": "We have no test on magnets or on bands as narrow as its holes', whose masses depend strongly on the functional and the U, and whose real carriers often hop as small polarons."}}, "run_times": {"this_property": ["r²SCAN+U single point with band energies, 5 runs (20 atoms, 150 k-points, spin-polarised): from 99 s to 3.4 min (both of those: bands at 320 k-points) on 16 vCPUs, summing to 12 min.", "BoltzTraP2, band interpolation and Boltzmann transport (20 atoms, 14 bands, 632 irreducible k-points): 13 s on 4 vCPUs (AMD EPYC).", "Together these used 3.2 vCPU-hours."]}}